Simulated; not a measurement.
{"formula": "Li2PtH2", "space_group": "Immm", "property": "vacancy", "of": {"defect": "Pt vacancy", "charge": 0}, "method": {"name": "r²SCAN supercell, relaxed in a fixed cell", "program": "dft", "known_error": "In 25 pure metals the vacancy's energy was 0.3 eV from the measured one on average and up to 1.1 eV off; no alloy or metallic compound was checked, and of magnetic compounds only two oxides, whose O vacancies were 0.3 and 0.9 eV too high."}, "notes": ["It is in a supercell of 75 atoms that repeats every 9.7 Å.", "In the compound the chemical potential of Pt is at most its element's, and wherever it is lower, the vacancy costs less by as much.", "The values leave out spin–orbit coupling."], "values": {"formation_energy_with_its_atom_put_in_its_element_eV": 1.78, "the_same_with_no_atom_moved_eV": 2.37, "element_as": "fcc Pt (space group Fm-3m)", "change_of_net_moment_muB": 0.0}, "structure": {"cell": {"a": 3.02, "b": 3.241, "c": 10.052}, "sites": [["Li", "4i", 0, 0, 0.3619], ["Pt", "2a", 0, 0, 0], ["H", "4i", 0, 0, 0.1641]], "relaxed_in": "r²SCAN", "starting_structure": "a calculated one from the Materials Project"}, "ground_state": {"method": "r²SCAN", "program": "dft", "energy_above_hull_meV_per_atom": 0, "magnetic_order": "none"}, "notes_on_the_results": {"notes": ["Relaxing moves the nearest atoms: 2 H by 0.10 Å outwards.", "A learned potential (PET-OMat) gave DFT its first guess, and found no other low minimum by pushing the atoms around this vacancy."]}, "run_times": {"this_property": ["The learned potential PET-OMat, relaxations of a supercell with a vacancy (74 atoms, 1 defect position): 85 s on 16 vCPUs (AMD EPYC).", "r²SCAN relaxation in a fixed cell, 2 runs (3×3×3 k-mesh): 16 s (75 atoms, 4 steps) and 24 s (74 atoms, 5 steps) on 16 vCPUs (Intel Xeon).", "r²SCAN single point, 5 runs: from 9 s (74 atoms, 3×3×3 k-mesh) to 72 s (74 atoms, 200 k-points) on 16 vCPUs (Intel Xeon), summing to 2.7 min.", "r²SCAN single point (5 atoms, 405 k-points): 5 s on 4 vCPUs (AMD EPYC).", "Together these used 77 vCPU-minutes.", "Its runs, timed or not, include those on the perfect crystal, but not any shared ones behind its element's energy."]}}